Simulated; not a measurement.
{"formula": "ZnWN2", "space_group": "P6_3/mmc", "property": "point defect", "of": {"defect": "Zn vacancy"}, "method": {"name": "HSE06 supercell at one k-point, with the atoms held where r²SCAN left them after a search in PBEsol, and corrected for its size", "program": "VASP 6.6.1, with our DFT code for the band gap and the permittivities, and pydefect 0.10.1 for the correction"}, "notes": ["Charges from +2 to −2 were calculated, in a supercell of 96 atoms whose images lie 10.1 Å apart. There, at one mean-value k-point, away from Γ, VASP relaxed ten defect structures with PBEsol, and then, with r²SCAN, the best at each charge that the defect held. A relaxation stops, often at its first step in the second functional, once it is predicted to gain under 4 meV more in the first or 8 meV in the second, and that gain is counted. One that runs out of steps may have up to 50 meV left. The size correction (after Kumagai and Oba) uses a static permittivity of 18 to 36 by axis.", "At a charge of 0 or above, the vacancy's holes can bond the anions around it in many ways. So further starting structures brought those anions together, or moved one towards the empty site. The most promising new structures, if any, were also relaxed in r²SCAN, and count where it finds them clearly lower. A still lower one isn't ruled out.", "A shallow level's depth isn't the hybrid's own, since the model takes its mass and permittivity from the study in r²SCAN."], "caution": "Some of these results are doubtful; see the notes after them.", "values": {"host_band_gap_eV": 0.96, "stable_charges": [0, -1, -2], "transition_levels": [{"charges": "0/-1", "above_valence_band_eV": 0.01, "below_conduction_band_eV": 0.95, "kind": "shallow acceptor"}, {"charges": "-1/-2", "above_valence_band_eV": 0.04, "below_conduction_band_eV": 0.92, "kind": "shallow acceptor"}]}, "structure": {"cell": {"a": 2.904, "c": 10.768}, "sites": [["Zn", "2a", 0, 0, 0], ["W", "2c", "1/3", "2/3", 0.25], ["N", "4f", "1/3", "2/3", 0.6294]], "relaxed_in": "r²SCAN", "starting_structure": "a calculated one from the Open Quantum Materials Database"}, "ground_state": {"method": "r²SCAN", "program": "our DFT code", "energy_above_hull_meV_per_atom": 35, "magnetic_order": "none"}, "notes_on_the_results": {"notes": ["VASP then ran HSE06 on two of the defect's structures and on the perfect cell, with the atoms held. Those are the states that were stable in r²SCAN or might become so, and the hybrid hasn't tested any other charge. The valence-band top is the perfect cell's highest level, moved by r²SCAN's step from its k-point to the true top, and the gap of 1.0 eV is HSE06's by our DFT code. These values leave out spin–orbit coupling, which hardly changes the ground state's gap.", "As the Fermi level rises through the gap, the defect's charge goes from 0 to −1, then −2. (0/−1) is shallow: no deeper state of its hole was found, and a hydrogen-like model with a calculated band mass of 0.62 free-electron masses binds it by roughly 0.01 eV. (−1/−2) is shallow: no deeper state of its hole was found, and a hydrogen-like model with a calculated band mass of 0.62 free-electron masses binds it by roughly 0.042 eV. No positive state was found to be stable in the gap.", "Counting from the valence-band top, the study from r²SCAN's energies, in the same gap, has (0/−1) shallow, about 0.01 eV from the valence-band top by a hydrogen-like model; (−1/−2) shallow, about 0.042 eV from the valence-band top by a hydrogen-like model.", "At a charge of −2, its 6 nearest N (at first 2.18 Å away) move about 0.05 Å outwards.", "In HSE06 some of the charge is in a band at a charge of −1, so that state is left out.", "These further numbers aren't settled. A state at a charge of −1 isn't counted, since some of the charge is in a band. If it is counted, then by HSE06's own states, at −1 and −2, (−1/−2) lies 0.08 eV above the valence-band top. The energy of so spread a hole depends on the cell. At its one k-point, the perfect crystal's highest filled level lies 0.37 eV below the valence-band top, and the hole gains up to 0.14 eV by exchange with itself.", "The remaining notes are on the crystal's structure and ground state.", "Another structure of this formula, one built by analogy with a form of ZnMoN₂, in space group P6_3mc, lies 24 meV per atom below the crystal.", "In r²SCAN, a gap as narrow as this crystal's is often half the real one, or less."], "on_the_method": {"known_error": "This sort of defect wasn't checked systematically, but donors' levels deeper than 0.1 eV were 0.3 eV from measured ones on average, and anion vacancies' 0.5 eV."}}, "run_times": {"this_property": ["Our DFT code, r²SCAN single point (8 atoms, 192 k-points): 8 s on 4 vCPUs (Intel Xeon Platinum 8375C).", "Our DFT code, HSE06 single point with band energies (8 atoms, 243 k-points, bands at 2 k-points): 37 s on 16 vCPUs (AMD EPYC).", "Our DFT code, HSE06 single point (8 atoms, 243 k-points): 33 s on 16 vCPUs (Intel Xeon).", "Our DFT code, r²SCAN single point with band energies (8 atoms, 300 k-points, bands at 4 k-points): 6 s on 4 vCPUs (AMD EPYC).", "Our DFT code, r²SCAN DFPT Γ-point phonons, permittivity and Born charges with their ground state (8 atoms, 243 k-points, further k-points of its own for the field's response): 15 s on 16 vCPUs (AMD EPYC).", "pydefect, finite-size charge corrections, 7 runs: 2 to 3 s each on 4 vCPUs, summing to 16 s.", "Its runs, timed or not, include those on the perfect crystal, and the semilocal search for the defect's structures."]}}